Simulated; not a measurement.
{"formula": "Sm2Mo2C3", "space_group": "C2/m", "property": "Bader charges", "method": {"name": "r²SCAN, with Bader's analysis of the density", "program": "our DFT code", "known_error": "In our tests on ten compounds of lanthanides with 4f in the core, our DFT code's charge on the lanthanide was 0.03 to 0.08 e higher than VASP's, and no other element's differed by more."}, "notes": ["A Bader charge is not an oxidation state: in a salt it's usually smaller, and in an alloy it also counts how the atoms share the space.", "Our own script averages the atoms' charges, and gives any maximum of the density on a bond between two like atoms of a non-metal or metalloid to those atoms.", "Electrons between the atoms, as in an electride, count as an atom's unless the density has a maximum there.", "The remaining notes are on the crystal's structure and ground state.", "Sm is calculated as trivalent, with its 4f electrons held in the core, so their moment and levels are left out. Its PAW file is pslibrary's, regenerated with an added f projector that was set by agreement with VASP."], "caution": "The crystal's structure or ground state is in some doubt; see the notes after the results.", "structure": {"cell": {"a": 11.33, "b": 3.457, "c": 5.809, "beta": 106.23}, "sites": [["Sm", "4i", 0.3895, 0, 0.6761], ["Mo", "4i", 0.1528, 0, 0.8837], ["C", "2a", 0, 0, 0], ["C", "4i", 0.2764, 0, 0.233]], "relaxed_in": "r²SCAN", "starting_structure": "a calculated one from the Materials Project"}, "values": {"mean_charges_e": {"Sm": 1.56, "Mo": 0.93, "C": -1.66}, "mean_basin_volumes_Å3": {"Sm": 18.0, "Mo": 16.2, "C": 13.6}}, "ground_state": {"method": "r²SCAN", "program": "our DFT code", "energy_above_hull_meV_per_atom": 12, "magnetic_order_without_4f_moments": "none"}, "notes_on_the_results": {"notes": ["The remaining notes are on the crystal's structure and ground state.", "The crystal lies 12 meV per atom above another structure of this formula, one from OQMD in space group C2/m too but with its atoms arranged differently."]}, "run_times": {"this_property": ["Our DFT code, r²SCAN single point with Bader charges (7 atoms, 972 k-points): 12 s on 16 vCPUs (AMD EPYC)."]}}